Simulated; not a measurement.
{"formula": "Fe3O4", "space_group": "Fd-3m", "property": "sound speeds, the Debye temperature, and rough estimates of the thermal conductivity", "method": {"name": "Christoffel's equation for sound, starting from the crystal as relaxed in r²SCAN+rVV10", "program": "dft", "in_general": "The elastic constants, from strained cells in the ground state's own method, give the speeds and the Debye temperature. Cahill's model gives the conductivity of a glass, and Slack's formula a rough one for the crystal, with no scattering calculated and the anharmonicity guessed from Poisson's ratio. In our test on 51 measured crystals, with r²SCAN's elastic constants, Slack's was typically off by a factor of 2.6, either way. The ground state's own program gives the stresses. Our own scripts fit the elastic constants to them, and apply the published formulas.", "caveats": ["The ground state's runs didn't search the filling of the open d or f shell, so a state of lower energy, perhaps with a gap, may have been missed."]}, "structure": {"origin_choice": 2, "cell": {"a": 8.332}, "sites": [["Fe", "8a", 0.125, 0.125, 0.125], ["Fe", "16d", 0.5, 0.5, 0.5], ["O", "32e", 0.2547, 0.2547, 0.2547]], "relaxed_in": "r²SCAN+rVV10", "starting_structure": "a measured one from the Crystallography Open Database"}, "values": {"longitudinal_sound_speed_of_a_polycrystal_in_km/s": null, "shear_sound_speed_of_a_polycrystal_in_km/s": null, "Debye_mean_of_the_sound_speeds_in_km/s": null, "highest_sound_speed_in_any_direction_in_km/s": null, "lowest_sound_speed_in_any_direction_in_km/s": null, "acoustic_impedance_of_a_polycrystal_in_MRayl": null, "Debye_temperature_from_the_elastic_constants_in_K": null, "least_lattice_thermal_conductivity_at_300_K_by_Cahill's_model_in_W/(m_K)": null, "lattice_thermal_conductivity_at_300_K_by_Slack's_formula_in_W/(m_K)": null}, "notes_on_the_results": {"notes": ["Sound, from the elastic constants by the DFT code's r²SCAN+rVV10: not settled, since a strained cell's calculation failed."]}, "run_times": {"this_calculation": ["r²SCAN+rVV10 relaxation in a fixed cell for the elastic constants (14 atoms, 12×12×12 k-mesh, spin-polarised, 6 steps): 8.8 min on 16 vCPUs (Intel Xeon).", "r²SCAN+rVV10 relaxation in a fixed cell for the elastic constants, with its SCF unconverged, 4 runs (14 atoms, 12×12×12 k-mesh, spin-polarised): from 3.9 min to 22 min (1 step) on 16 vCPUs, summing to 40 min.", "Together these used 13 vCPU-hours."]}}